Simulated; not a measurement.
{"title": "The residual resistivity of Hf2Si (CuAl2 type) with vacancies on sites of Si, 6.2 for each 100 of all its sites, which is 19% of its Si sites", "composition, at.%": {"Hf": 71.1, "Si": 28.9}, "the perfect crystal": "Hf2Si (CuAl2 type), I4/mcm (140)", "series": ["The residual resistivity of Hf2Si (CuAl2 type) with vacancies on sites of Si", "The residual resistivity of Hf2Si (CuAl2 type) with defects, about 6 for each 100 of all the crystal's sites", "The residual resistivity of silicides with vacancies on sites of Si, about 6 for each 100 of all the crystal's sites"], "method": "The Kubo–Greenwood formula, summed by our own script on the levels and velocities of plane-wave PAW DFT in VASP 6.6.1, in r²SCAN, PBEsol and LDA, all on structures that PBEsol relaxed at 400 eV on 2×2×2 k-points. Each method has one self-consistent run on each cell, on 8 other inequivalent k-points, at 400 eV, with a Gaussian smearing of 0.1 eV and the PBE PAW datasets Si and Hf_pv. The runs have no spin, and no moments were tried. A periodic cell conducts perfectly by itself, so each one's conductivity, as a mean over directions, was summed with an added scattering rate η of 0.1 to 0.5 eV (a Lorentzian's half width), and fitted to 1/(ρ + aη) + cη. The result is the cells' mean ρ, and the extrapolation is our own. The atoms are at rest, so it leaves out phonons, as well as grain boundaries, surfaces, spin–orbit coupling and localisation beyond the cell.", "structures found by": "Three supercells of different shapes each had 140 Hf and 70 Si sites. In each, 13 random Si atoms were taken out. Each cell was shaken and relaxed on the learned potential PET-MAD, and PBEsol then relaxed its atoms and its cell. The disorder is frozen in, and wasn't annealed. We didn't calculate whether the crystal would hold so much, or would hold it in this form, so a real film may instead have other defects, clusters or a second phase.", "our tests": "We compared about 680 of our results with about 3 defects for each 100 sites, in PBEsol, with the dilute limit by another method and program, which they needn't match exactly. In hosts with ample carriers, about 530 defects with no spin gave a median of 0.99 times that limit, with four fifths between 0.78 and 1.22 times, and all between 0.3 and 2.5. Another 70 weak scatterers, whose limit is under 5 µΩ·cm, gave 0.8 to 2.3 times, and 34 that were run with spin 0.2 to 1.9. In semimetals and other hosts with few carriers, 46 gave 0.1 to 3.3 times. That leaves out the cases that we call unresolved and ten whose guests lay in another place, and no larger amount was compared. The functionals share these errors, so their spread is no bound on them.", "lab check": "This method narrowly passed its lab check on crystals. r²SCAN (or PBEsol, for three with moments) was off by a factor of 1.32 on average, where our limit for passing is 1.35, against the measured residual resistivities of 21 crystals with 2 to 26% of vacancies or solutes. It gave 0.6 to 1.3 times the measured value, but 3.5 times for one nitride whose perfect crystal is unstable. It put in the right order all ten pairs that differ only in amount, and whose measured values differ by over 20%. None had interstitials or exchanged atoms, and none was of NiAl, TiN, Ru, Mo, Rh or Ir.", "results": {"r²SCAN": {"the residual resistivity, in µΩ·cm": 114, "the same from each cell alone, µΩ·cm": [108, 117, 117], "the same from η of 0.2 to 0.6 eV, µΩ·cm": 128, "the same for the perfect crystal, which should give zero, µΩ·cm": 8.5, "states at the Fermi level, per eV and atom": 0.46, "the perfect crystal's states there": 0.4}, "PBEsol": {"the residual resistivity, in µΩ·cm": 101, "the same from each cell alone, µΩ·cm": [97.2, 103, 103], "the same from η of 0.2 to 0.6 eV, µΩ·cm": 116, "the same for the perfect crystal, which should give zero, µΩ·cm": 8.7, "states at the Fermi level, per eV and atom": 0.53, "the perfect crystal's states there": 0.44}, "LDA": {"the residual resistivity, in µΩ·cm": 98.9, "the same from each cell alone, µΩ·cm": [97.2, 98.7, 101], "the same from η of 0.2 to 0.6 eV, µΩ·cm": 114, "the same for the perfect crystal, which should give zero, µΩ·cm": 8.4, "states at the Fermi level, per eV and atom": 0.54, "the perfect crystal's states there": 0.44}}, "the methods' range, as % of their mean": 14, "the resistivity over the number of defects for each 100 of all the sites, µΩ·cm": {"r²SCAN": 18, "PBEsol": 16, "LDA": 16}, "each element's rough share of the states at the Fermi level within the atoms' spheres, in r²SCAN, %": {"Hf": 96, "Si": 4}, "the relaxed cells, in PBEsol": {"density, g/cm³": 11.8, "the perfect crystal's density, g/cm³": 11.7, "swelling over the perfect crystal with as many sites, % by volume (unsure by 0.5 points or more)": -1.6, "the largest principal strain of any cell against the perfect crystal, at equal volumes, % (unsure by up to 2 points)": 1.9, "rms move of the atoms from their sites, Å": 0.05, "shortest and typical distance from an atom of the first element to the nearest of the second, Å": {"Si–Si": [2.49, 2.56], "Si–Hf": [2.7, 2.74], "Hf–Hf": [2.82, 2.87]}}, "the first cell": {"vectors, Å": [[-12.853, -6.425, 5.195], [-6.428, 12.856, -5.19], [-3.207, -9.636, -12.97]], "atoms, Å": [["Si", -19.32, -6.42, -9.08], ["Si", -16.05, -3.22, -11.67], ["Si", -16.08, -3.24, -9.09], ["Si", -12.8, 0.02, -14.25], ["Si", -16.1, -9.63, -6.53], ["Si", -12.86, -6.43, -6.42], ["Si", -9.63, -3.2, -11.6], ["Si", -9.64, -3.22, -9.1], ["Si", -9.62, -9.64, -6.48], ["Si", -16.05, 3.22, -9.08], ["Si", -6.4, -6.44, -9.03], ["Si", -6.4, -6.45, -6.55], ["Si", -19.31, -0.02, -9.1], ["Si", -19.3, -0.02, -6.49], ["Si", -16.08, -3.24, -6.49], ["Si", -16.08, -3.21, -3.89], ["Si", -12.85, 0.0, -9.05], ["Si", -12.85, 0.0, -6.49], ["Si", -9.65, 3.22, -9.03], ["Si", -12.87, -6.44, -3.9], ["Si", -12.86, -6.43, -1.3], ["Si", -9.63, -3.23, -6.47], ["Si", -9.62, -3.22, -3.88], ["Si", -6.42, -0.01, -9.04], ["Si", -6.42, -0.01, -6.49], ["Si", -12.84, 6.45, -6.43], ["Si", -3.22, -3.23, -6.45], ["Si", -3.22, -3.24, -3.89], ["Si", -6.44, 6.41, -9.15], ["Si", -16.06, 3.22, -6.5], ["Si", -16.07, 3.22, -3.88], ["Si", -16.09, -3.19, -1.29], ["Si", -3.23, 3.24, -3.88], ["Si", -12.85, 0.01, -3.89], ["Si", -12.86, 0.02, -1.28], ["Si", -9.63, 3.24, -6.49], ["Si", -9.61, 3.25, -3.86], ["Si", -12.86, -6.43, 1.3], ["Si", -12.86, -6.44, 3.86], ["Si", -9.63, -3.2, -1.29], ["Si", -9.63, -3.2, 1.31], ["Si", -6.42, 0.01, -3.89], ["Si", -6.42, 0.02, -1.27], ["Si", -9.62, 9.63, -6.53], ["Si", -16.08, 3.22, -1.34], ["Si", -12.82, 6.45, -3.9], ["Si", -12.82, 6.45, -1.28], ["Si", -12.86, 0.04, 1.3], ["Si", -16.08, -9.62, -9.06], ["Si", -9.61, 3.25, -1.33], ["Si", -6.43, 6.47, -3.89], ["Si", -12.85, -12.84, -9.07], ["Si", -12.87, -12.86, -6.49], ["Si", -9.61, -9.62, -11.67], ["Si", -9.62, -9.63, -9.08], ["Si", -3.24, 3.24, -1.33], ["Si", -9.63, 3.18, -14.29], ["Hf", -18.3, -4.27, -10.39], ["Hf", -7.48, 2.16, -12.98], ["Hf", -17.13, -5.44, -7.78], ["Hf", -15.04, -5.43, -10.37], ["Hf", -14.98, -1.0, -12.94], ["Hf", -17.07, -1.01, -10.38], ["Hf", -13.83, -2.21, -10.35], ["Hf", -11.79, -2.16, -12.92], ["Hf", -11.8, 2.18, -15.58], ["Hf", -13.83, 2.19, -12.96], ["Hf", -10.63, 1.02, -12.96], ["Hf", -8.63, 1.0, -15.59], ["Hf", -15.03, -7.41, -7.78], ["Hf", -17.11, -7.48, -5.18], ["Hf", -13.92, -8.65, -5.19], ["Hf", -11.84, -8.58, -7.77], ["Hf", -11.86, -4.27, -10.36], ["Hf", -13.87, -4.28, -7.79], ["Hf", -10.68, -5.42, -7.77], ["Hf", -8.59, -5.43, -10.36], ["Hf", -8.63, -1.01, -12.94], ["Hf", -10.66, -0.98, -10.34], ["Hf", -7.4, -2.19, -10.34], ["Hf", -18.32, -8.6, -7.79], ["Hf", -8.64, -7.44, -7.79], ["Hf", -10.63, -7.43, -5.18], ["Hf", -13.83, 4.24, -10.38], ["Hf", -11.78, 4.18, -12.97], ["Hf", -5.41, -4.26, -10.41], ["Hf", -7.43, -4.21, -7.78], ["Hf", -4.19, -5.39, -7.79], ["Hf", -15.1, -11.84, -5.21], ["Hf", -11.85, -10.65, -5.2], ["Hf", -13.91, -10.67, -2.59], ["Hf", -17.09, 1.01, -7.81], ["Hf", -15.02, 1.01, -10.36], ["Hf", -15.06, -1.02, -7.78], ["Hf", -17.08, -1.02, -5.22], ["Hf", -13.88, -2.2, -5.19], ["Hf", -11.84, -2.23, -7.77], ["Hf", -11.81, 2.2, -10.32], ["Hf", -13.84, 2.23, -7.78], ["Hf", -10.64, 1.02, -7.75], ["Hf", -8.63, 1.02, -10.32], ["Hf", -8.66, 5.37, -12.99], ["Hf", -10.68, 5.37, -10.36], ["Hf", -7.49, 4.18, -10.39], ["Hf", -18.31, -2.24, -7.81], ["Hf", -11.84, -4.22, -5.16], ["Hf", -13.87, -4.22, -2.59], ["Hf", -10.63, -5.43, -2.58], ["Hf", -8.58, -5.43, -5.19], ["Hf", -8.63, -1.02, -7.77], ["Hf", -10.65, -1.01, -5.17], ["Hf", -7.41, -2.22, -5.18], ["Hf", -5.37, -2.22, -7.77], ["Hf", -18.3, -4.25, -5.16], ["Hf", -7.43, 2.22, -7.76], ["Hf", -4.21, 1.0, -7.77], ["Hf", -15.1, -5.44, -5.17], ["Hf", -5.42, -4.28, -5.2], ["Hf", -7.42, -4.25, -2.56], ["Hf", -10.68, 7.42, -7.78], ["Hf", -8.67, 7.39, -10.4], ["Hf", -15.07, -7.48, -2.58], ["Hf", -4.22, -1.01, -5.18], ["Hf", -13.86, -8.64, 0.0], ["Hf", -11.86, -8.65, -2.6], ["Hf", -18.27, 2.2, -5.23], ["Hf", -7.43, 8.58, -7.81], ["Hf", -17.13, 1.0, -2.63], ["Hf", -15.06, 1.01, -5.19], ["Hf", -8.57, -7.43, -2.58], ["Hf", -10.65, -7.44, -0.02], ["Hf", -13.86, 4.23, -5.18], ["Hf", -11.85, 4.29, -7.76], ["Hf", -15.07, -0.99, -2.59], ["Hf", -4.26, 5.46, -5.2], ["Hf", -13.87, -2.18, 0.01], ["Hf", -11.84, -2.19, -2.58], ["Hf", -11.83, 2.22, -5.17], ["Hf", -13.86, 2.21, -2.59], ["Hf", -10.65, 1.03, -2.59], ["Hf", -8.62, 1.03, -5.17], ["Hf", -8.6, 5.45, -7.79], ["Hf", -10.59, 5.46, -5.16], ["Hf", -7.43, 4.29, -5.18], ["Hf", -5.43, 4.26, -7.82], ["Hf", -11.84, -4.22, 0.0], ["Hf", -13.87, -4.21, 2.59], ["Hf", -10.65, -5.41, 2.59], ["Hf", -8.62, -5.4, 0.03], ["Hf", -8.62, -0.99, -2.57], ["Hf", -10.64, -0.97, 0.02], ["Hf", -7.41, -2.2, 0.01], ["Hf", -5.42, -2.2, -2.59], ["Hf", -5.43, 2.23, -5.18], ["Hf", -7.41, 2.23, -2.59], ["Hf", -4.23, 1.02, -2.59], ["Hf", -15.06, -5.4, -0.01], ["Hf", -2.21, -1.01, -2.61], ["Hf", -4.18, -1.02, -0.01], ["Hf", -7.43, 10.63, -5.24], ["Hf", -18.29, 4.21, -2.62], ["Hf", -15.04, 5.43, -2.59], ["Hf", -17.1, 5.39, -0.06], ["Hf", -13.88, 4.22, -0.02], ["Hf", -11.83, 4.25, -2.58], ["Hf", -11.78, 8.66, -5.18], ["Hf", -13.83, 8.66, -2.57], ["Hf", -10.6, 7.48, -2.57], ["Hf", -8.58, 7.49, -5.21], ["Hf", -11.81, 2.24, 0.0], ["Hf", -17.11, -7.41, -10.37], ["Hf", -13.86, -8.56, -10.37], ["Hf", -8.62, 1.08, 0.02], ["Hf", -8.57, 5.48, -2.57], ["Hf", -13.81, -4.22, -12.96], ["Hf", -10.66, -5.37, -12.93], ["Hf", -5.43, 4.31, -2.59], ["Hf", -5.41, 8.63, -5.22], ["Hf", -10.65, -1.01, -15.55], ["Hf", -7.5, -2.15, -15.55], ["Hf", -15.09, 1.06, 0.0], ["Hf", -11.85, -10.61, -10.37], ["Hf", -13.86, -10.63, -7.79], ["Hf", -10.62, -11.85, -7.78], ["Hf", -8.55, -11.83, -10.37], ["Hf", -8.6, -7.39, -12.96], ["Hf", -10.65, -7.41, -10.38], ["Hf", -7.38, -8.63, -10.36], ["Hf", -5.4, -8.62, -13.02], ["Hf", -15.09, -0.95, 2.58], ["Hf", -7.47, -4.21, -12.95], ["Hf", -17.12, -11.86, -7.8], ["Hf", -11.85, -2.18, 2.6], ["Hf", -15.08, -13.88, -7.8], ["Hf", -4.24, -7.47, -10.37], ["Hf", -20.33, -2.24, -10.4], ["Hf", -18.28, -2.22, -12.97]]}, "run_times": ["relaxations with the learned potential PET-MAD, and not DFT, 4 runs (197 to 210 atoms): 16 to 27 s each on 4 vCPUs (AMD EPYC, Intel Xeon).", "PBEsol relaxation, in VASP, 4 runs (197 to 210 atoms): 1,317 to 4,937 s each on 32 vCPUs (AMD EPYC, Intel Xeon).", "r²SCAN single point with optical matrix elements, in VASP, 6 runs (197 to 210 atoms): 4,093 to 8,344 s each on 32 vCPUs (AMD EPYC, Intel Xeon).", "PBEsol single point with optical matrix elements, in VASP, 6 runs (197 to 210 atoms): 1,766 to 3,084 s each on 32 vCPUs (AMD EPYC, Intel Xeon).", "LDA single point with optical matrix elements, in VASP, 6 runs (197 to 210 atoms): 1,528 to 4,967 s each on 32 vCPUs (AMD EPYC, Intel Xeon)."]}